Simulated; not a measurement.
{"formula": "Ca3Zn4Ge2", "space_group": "C2/m", "property": "orbital make-up of the electronic states", "method": {"name": "r²SCAN, with Löwdin's projections of the states", "program": "our DFT code", "known_error": "In our tests on 61 crystals, our DFT code and VASP agreed within 0.05 eV on a centre and 1 point on a share nine times in ten, but another choice of orbitals often changes a share by 10 to 60% of itself, and typically moves a centre by 0.1 eV, or by 0.3 for an early metal's d and 0.7 for a metal's p."}, "notes": ["Our DFT code projects the states on free atoms' orbitals, made orthogonal by Löwdin's method, and our own script averages over energy, so counts and shares are approximate.", "A shell's centre is the mean energy of the middle 80% of its filled states, over all its element's atoms, and its marks are the means around their 10% and 90% points. Its count includes its share of the bonds, so a formally empty shell has one too.", "In our tests against measurement (in arXiv:1505.05245 and arXiv:2007.11150), r²SCAN put the d states of Zn and Cd 1.6 to 3.2 eV too high.", "Energies are from the Fermi level, and states are counted down to −17 eV. A shell may have gaps between its marks, so its centre is a mean and needn't be a level. Weight in a distant band can pull a mark far out, and the centre too.", "Densities of states are of both spins, and are converged to about 5%, except beside narrow peaks and in dips. Those at the Fermi level are averaged over about 0.1 eV, so beside a steep edge they take in its tail.", "The empty d shell of Ca is projected on for the shares, and not for the counts.", "The d shell of Ca is wide enough to take in part of the neighbours' states, so its weight at the Fermi level can be too high."], "caution": "Some of these results are doubtful; see the notes after them.", "values": {"filled_shells": {"Zn 3d": {"electrons_per_atom": 10.0, "centre_eV": -7.53, "lower_mark_eV": -7.9, "upper_mark_eV": -7.2}, "Ge 4s": {"electrons_per_atom": 1.7, "centre_eV": -8.5, "lower_mark_eV": -9.7, "upper_mark_eV": -4.0}, "Ge 4p": {"electrons_per_atom": 4.3, "centre_eV": -2.24, "lower_mark_eV": -5.2, "upper_mark_eV": -0.8}}, "states_at_the_fermi_level_per_eV_per_atom": 0.29, "mean_states_per_eV_per_atom_in_ranges_from_the_fermi_level": {"−1.5 to 0 eV": 0.43, "−0.3 to 0 eV": 0.31, "0 to 0.3 eV": 0.28, "0 to 1.5 eV": 0.4}, "shares_at_the_fermi_level_percent": {"Ca 3d": 40, "Ge 4p": 15, "Zn 3d": 1, "Ge 4s": 1, "the rest": 44}, "states_at_the_fermi_level_per_eV_per_atom_of_its_element": {"Ca 3d": 0.34, "Zn 3d": 0.005, "Ge 4s": 0.01, "Ge 4p": 0.19}}, "structure": {"cell": {"a": 10.932, "b": 4.295, "c": 8.538, "beta": 106.7}, "sites": [["Ca", "2a", 0, 0, 0], ["Ca", "4i", 0.3293, 0, 0.3394], ["Zn", "4i", 0.0482, 0, 0.3847], ["Zn", "4i", 0.2778, 0, 0.9428], ["Ge", "4i", 0.3929, 0, 0.7279]], "relaxed_in": "r²SCAN", "starting_structure": "a calculated one from the Alexandria database"}, "ground_state": {"method": "r²SCAN", "program": "our DFT code", "energy_above_hull_meV_per_atom": 20, "magnetic_order": "none"}, "notes_on_the_results": {"notes": ["Within 1.5 eV of the Fermi level the density of states, per eV and atom and averaged over about 0.1 eV, is highest (0.63) at −1.45 eV. It stays above half of that from −2.53 to −0.68 eV, which reaches beyond those 1.5 eV. Within 1.5 eV of the Fermi level it is lowest (0.24) at −0.50 eV.", "The rest of the states lies in shells that aren't named, such as most elements' outer s, or in no orbital, as between the atoms. At the Fermi level it is so large that the named shells are a poor description. Most metals' empty p shells aren't projected on, so their neighbours' counts and shares take in part of that weight."]}, "run_times": {"this_property": ["Our DFT code, r²SCAN single point with density of states, 2 runs (9 atoms, 405 k-points, 2,312-point k-mesh for the density of states): 37 to 40 s each on 16 vCPUs (AMD EPYC).", "Of these, the runs added for the analysis of the shells (methods run: r²SCAN) used 9.9 vCPU-minutes.", "Of these, the runs added for the analysis of the Fermi level (methods run: r²SCAN) used 11 vCPU-minutes.", "A calculation may also rest on runs that weren't added for it."]}}